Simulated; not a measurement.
{"formula": "Mg3N2", "space_group": "Ia-3", "property": "point defect", "of": {"defect": "S on N's site", "site": ["N", "8a", 0, 0, 0]}, "method": {"name": "r²SCAN supercell at one k-point, searched from several starting structures in PBEsol, corrected for its size, and set against HSE06's band edges", "program": "VASP 6.6.1, with our DFT code for the band edges and the permittivity, and pydefect 0.10.1 for the correction", "known_error": "Twenty donors' levels were 0.15 eV from measured ones on average, but the seven deeper than 0.1 eV were 0.4 off and the worst 1.4; formation energies were 0.5 eV off for Schottky and Frenkel pairs, nearly all in halides, and a like calculation of neutral oxygen vacancies was 0.8 eV off."}, "notes": ["Aligned by the mean electrostatic potential, HSE06's valence-band top lies 0.60 eV below r²SCAN's, and its conduction-band bottom 0.06 eV below r²SCAN's, whose gap is 2.21 eV with the supercell's settings. Unless it is said below, a deep level stays put while those edges move, so its depth changes by that edge's shift.", "A DX centre isn't ruled out, since the search has missed that deep state of charge −1 in other such donors. Only the nearest neighbours are listed, so longer bonds may be left out. HSE06 often makes so wide a gap too narrow, by a few tenths of an eV or, in the widest, by over 2 eV, so levels may lie further from one edge or both than is given, and one just inside the true gap may be missed. The edges' error also passes into the formation energies of charged states, and of those with a shallow or localised carrier.", "The remaining notes are on the crystal's structure and ground state.", "The gap in r²SCAN is typically 20 to 30% too narrow, by our tests."], "caution": "Some of these results are doubtful; see the notes after them.", "structure": {"cell": {"a": 9.932}, "sites": [["Mg", "48e", 0.0978, 0.139, 0.6323], ["N", "8a", 0, 0, 0], ["N", "24d", 0.2808, 0, 0.25]], "relaxed_in": "r²SCAN", "starting_structure": "a calculated one from the Materials Project"}, "values": {"host_band_gap_eV": 2.75, "stable_charges": [1, 0], "transition_levels": [{"charges": "+1/0", "above_valence_band_eV": 2.72, "below_conduction_band_eV": 0.03, "kind": "shallow donor"}], "formation_energy_with_fermi_level_at_valence_band_top_eV": {"+1": -1.21, "0": 1.51}, "formation_energy_with_fermi_level_in_mid_gap_eV": 0.16, "growth_for_these_energies": {"favours_the_defect": "most", "chemical_potentials_from_elements_at_0_K_eV": {"S": -3.35, "N": -2.31}, "in_equilibrium_with": ["elemental Mg", "solid MgS from the Materials Project"]}}, "ground_state": {"method": "r²SCAN", "program": "our DFT code", "energy_above_hull_meV_per_atom": 0, "magnetic_order": "none"}, "notes_on_the_results": {"notes": ["Charges from +1 to −1 were calculated, in a supercell of 80 atoms whose images lie 9.9 Å apart. There, at one mean-value k-point, away from Γ, VASP relaxed eight defect structures with PBEsol, and then, with r²SCAN, the best at each charge that the defect held. A relaxation stops, often at its first step in the second functional, once it is predicted to gain under 4 meV more in the first or 8 meV in the second, and that gain is counted. One that runs out of steps may have up to 50 meV left. The size correction (after Kumagai and Oba) uses a static permittivity of 9.7. Of two sites it is on the one that is lowest at a charge of +1, by 0.24 eV in PBEsol. Its other charges were started only there, and on another site its levels may differ.", "The level (+1/0) is shallow: no deeper state of its electron was found by a search that began in PBEsol, and a hydrogen-like model with a calculated band mass of 0.22 free-electron masses binds it by roughly 0.032 eV.", "At a charge of +1, it has 6 Mg at 2.41 Å, where N had 6 Mg at 2.14 Å.", "N₂ is taken as no richer than at 1000 K and 1 bar, and all else is at 0 K. With the Fermi level less than 1.21 eV above the valence-band top its energy is below zero, so it would form until it had pushed the Fermi level back."]}, "run_times": {"this_property": ["Our DFT code, r²SCAN single point (40 atoms, 3×3×3 k-mesh): 6 s on 4 vCPUs (Intel Xeon).", "Our DFT code, HSE06 single point with band energies (40 atoms, 3×3×3 k-mesh, bands at 1 k-point): 51 s on 16 vCPUs (AMD EPYC).", "Our DFT code, r²SCAN single point with band energies (40 atoms, 32 k-points, bands at 4 k-points): 11 s on 4 vCPUs (Intel Xeon).", "Our DFT code, r²SCAN DFPT Γ-point phonons, permittivity and Born charges with their ground state (40 atoms, 32 k-points, 32-point k-mesh for the density and further k-points of its own for the field's response): 98 s on 16 vCPUs (AMD EPYC).", "pydefect, finite-size charge corrections, 7 runs: 2 to 3 s each on 4 vCPUs, summing to 15 s.", "Its runs, timed or not, include those on the perfect crystal, and any on an element, but not those behind its hull of competing phases."]}}